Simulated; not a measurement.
{"series": "Ions by the loss of OEt from Ti(OEt)ₙ, in the gas", "what_changes": "the number of OEt ligands, n", "about": "These values are gathered from the members' own records, and the series may have further members that aren't given here. A pair of members is compared in the methods that have both. The methods disagree on it if two put it in opposite orders, each by more than any stated margin, and it's otherwise too close to tell if one is within that margin. Signs are counted likewise. A percentage is null where the mean size is within the margin. Agreement between methods doesn't show that they're right.", "quantities": [{"quantity": "the threshold at 0 K of dissociative attachment, with the electron on what is lost, in eV", "methods_and_checks": ["A threshold is the least energy that an electron has to bring for the parts at rest, with no barrier or resonance calculated, and a negative one means that the step gives out energy. Single points in PySCF, in a triple-zeta basis with diffuse functions (quadruple zeta for CCSD(T)), on ωB97X-D3(BJ) structures, with a shared spin–orbit shift and, unless the value is vertical, zero-point energy. A member may never have been made. Each ion has the lowest form that any start reached. Other isomers weren't searched for, and may lie lower. Thresholds of attachment aren't checked against measurements."], "members": [{"member": "e⁻ + Ti(OEt) → Ti + OEt⁻", "note": "The methods disagree on the spin of Ti(OEt): the doublet is lower in ωB97M-V, by up to 0.07 eV. The relaxed Ti(OEt) is taken as the quartet in every method. The methods disagree on the spin of Ti: the quintet is lower in r²SCAN-D4, by up to 0.37 eV. The relaxed Ti is taken as the triplet in every method.", "ωB97M-V": 2.22, "PBE0-D3(BJ)": 2.64, "r²SCAN-D4": 3.01, "B2GP-PLYP-D3(BJ)": 2.23, "CCSD(T)": 2.24}, {"member": "e⁻ + Ti(OEt)2 → Ti(OEt) + OEt⁻", "note": "The methods disagree on the spin of Ti(OEt): the doublet is lower in ωB97M-V, by up to 0.07 eV. The relaxed Ti(OEt) is taken as the quartet in every method.", "ωB97M-V": 3.3, "PBE0-D3(BJ)": 3.28, "r²SCAN-D4": 3.31, "B2GP-PLYP-D3(BJ)": 3.5, "CCSD(T)": 3.62}, {"member": "e⁻ + Ti(OEt)3 → Ti(OEt)2 + OEt⁻", "ωB97M-V": 2.99, "PBE0-D3(BJ)": 2.98, "r²SCAN-D4": 3.05, "B2GP-PLYP-D3(BJ)": 3.04}, {"member": "e⁻ + Ti(OEt)4 → Ti(OEt)3 + OEt⁻", "ωB97M-V": 2.3, "PBE0-D3(BJ)": 2.37, "r²SCAN-D4": 2.56, "B2GP-PLYP-D3(BJ)": 2.58}], "agreement": {"margin": 0.05, "all methods": {"on_each_member's_sign": {"agree": 4, "disagree": 0}, "on_each_pair's_order": {"agree": 4, "disagree": 1, "too_close_to_tell": 1}}, "PBE0-D3(BJ) against ωB97M-V": {"on_each_member's_sign": {"agree": 4, "disagree": 0}, "on_each_pair's_order": {"agree": 5, "disagree": 1}, "mean_difference": 0.115, "mean_absolute_difference_as_percent_of_the_mean_size": 4.8, "mean_absolute_difference_in_changes_between_members_as_percent_of_their_mean_size": 35.6}, "r²SCAN-D4 against ωB97M-V": {"on_each_member's_sign": {"agree": 4, "disagree": 0}, "on_each_pair's_order": {"agree": 4, "disagree": 1, "too_close_to_tell": 1}, "mean_difference": 0.28, "mean_absolute_difference_as_percent_of_the_mean_size": 10.4, "mean_absolute_difference_in_changes_between_members_as_percent_of_their_mean_size": 64.6}, "B2GP-PLYP-D3(BJ) against ωB97M-V": {"on_each_member's_sign": {"agree": 4, "disagree": 0}, "on_each_pair's_order": {"agree": 6, "disagree": 0}, "mean_difference": 0.135, "mean_absolute_difference_as_percent_of_the_mean_size": 5.0, "mean_absolute_difference_in_changes_between_members_as_percent_of_their_mean_size": 24.4}, "CCSD(T) against ωB97M-V": {"on_each_member's_sign": {"agree": 2, "disagree": 0}, "on_each_pair's_order": {"agree": 1, "disagree": 0}, "mean_difference": 0.17, "mean_absolute_difference_as_percent_of_the_mean_size": 6.2, "mean_absolute_difference_in_changes_between_members_as_percent_of_their_mean_size": 27.8}}}, {"quantity": "the threshold at 0 K of dissociative ionisation, in eV", "methods_and_checks": ["A threshold is the least energy that an electron has to bring for the parts at rest, with no barrier or resonance calculated, and a negative one means that the step gives out energy. Single points in PySCF, in a triple-zeta basis with diffuse functions (quadruple zeta for CCSD(T)), on ωB97X-D3(BJ) structures, with a shared spin–orbit shift and, unless the value is vertical, zero-point energy. A member may never have been made. Each ion has the lowest form that any start reached. Other isomers weren't searched for, and may lie lower. The check that follows covers only the members that are marked as within it. On 16 measured thresholds of dissociative ionisation (of halomethanes, three hydrides and three carbonyls), ωB97M-V is off by a mean of 0.25 eV (2.1%), which passes the limit of 3% that was set beforehand, as do its trends."], "members": [{"member": "e⁻ + Ti(OEt) → Ti⁺ + OEt + 2 e⁻", "note": "The methods disagree on the spin of Ti(OEt): the doublet is lower in ωB97M-V, by up to 0.07 eV. The relaxed Ti(OEt) is taken as the quartet in every method. ωB97M-V is 0.61 eV from CCSD(T) for this value, so the main value is unsure. Its own record has more doubts.", "ωB97M-V": 10.37, "PBE0-D3(BJ)": 10.51, "r²SCAN-D4": 10.62, "B2GP-PLYP-D3(BJ)": 10.65, "CCSD(T)": 10.98}, {"member": "e⁻ + Ti(OEt)2 → Ti(OEt)⁺ + OEt + 2 e⁻", "note": "ωB97M-V is 0.37 eV from CCSD(T) for this value, so the main value is unsure. OEt keeps 1 imaginary mode, of up to 64i cm⁻¹, which pushing the atoms that way didn't remove.", "ωB97M-V": 10.82, "PBE0-D3(BJ)": 10.76, "r²SCAN-D4": 10.76, "B2GP-PLYP-D3(BJ)": 11.0, "CCSD(T)": 11.19}, {"member": "e⁻ + Ti(OEt)3 → Ti(OEt)2⁺ + OEt + 2 e⁻", "note": "OEt keeps 1 imaginary mode, of up to 64i cm⁻¹, which pushing the atoms that way didn't remove.", "ωB97M-V": 10.76, "PBE0-D3(BJ)": 10.67, "r²SCAN-D4": 10.7, "B2GP-PLYP-D3(BJ)": 10.86}, {"member": "e⁻ + Ti(OEt)4 → Ti(OEt)3⁺ + OEt + 2 e⁻", "note": "OEt keeps 1 imaginary mode, of up to 64i cm⁻¹, which pushing the atoms that way didn't remove.", "ωB97M-V": 10.44, "PBE0-D3(BJ)": 10.28, "r²SCAN-D4": 10.26, "B2GP-PLYP-D3(BJ)": 10.43}], "agreement": {"margin": 0.05, "all methods": {"on_each_member's_sign": {"agree": 4, "disagree": 0}, "on_each_pair's_order": {"agree": 5, "disagree": 1}}, "PBE0-D3(BJ) against ωB97M-V": {"on_each_member's_sign": {"agree": 4, "disagree": 0}, "on_each_pair's_order": {"agree": 5, "disagree": 1}, "mean_difference": -0.0425, "mean_absolute_difference_as_percent_of_the_mean_size": 1.1, "mean_absolute_difference_in_changes_between_members_as_percent_of_their_mean_size": 55.7}, "r²SCAN-D4 against ωB97M-V": {"on_each_member's_sign": {"agree": 4, "disagree": 0}, "on_each_pair's_order": {"agree": 5, "disagree": 1}, "mean_difference": -0.0125, "mean_absolute_difference_as_percent_of_the_mean_size": 1.3, "mean_absolute_difference_in_changes_between_members_as_percent_of_their_mean_size": 77.2}, "B2GP-PLYP-D3(BJ) against ωB97M-V": {"on_each_member's_sign": {"agree": 4, "disagree": 0}, "on_each_pair's_order": {"agree": 5, "disagree": 1}, "mean_difference": 0.138, "mean_absolute_difference_as_percent_of_the_mean_size": 1.3, "mean_absolute_difference_in_changes_between_members_as_percent_of_their_mean_size": 56.9}, "CCSD(T) against ωB97M-V": {"on_each_member's_sign": {"agree": 2, "disagree": 0}, "on_each_pair's_order": {"agree": 1, "disagree": 0}, "mean_difference": 0.49, "mean_absolute_difference_as_percent_of_the_mean_size": 4.6, "mean_absolute_difference_in_changes_between_members_as_percent_of_their_mean_size": 53.3}}}, {"quantity": "the threshold at 0 K of dissociative attachment, with the electron on what remains, in eV", "methods_and_checks": ["A threshold is the least energy that an electron has to bring for the parts at rest, with no barrier or resonance calculated, and a negative one means that the step gives out energy. Single points in PySCF, in a triple-zeta basis with diffuse functions (quadruple zeta for CCSD(T)), on ωB97X-D3(BJ) structures, with a shared spin–orbit shift and, unless the value is vertical, zero-point energy. A member may never have been made. Each ion has the lowest form that any start reached. Other isomers weren't searched for, and may lie lower. Thresholds of attachment aren't checked against measurements."], "members": [{"member": "e⁻ + Ti(OEt) → Ti⁻ + OEt", "note": "The methods disagree on the spin of Ti(OEt): the doublet is lower in ωB97M-V, by up to 0.07 eV. The relaxed Ti(OEt) is taken as the quartet in every method. OEt keeps 1 imaginary mode, of up to 64i cm⁻¹, which pushing the atoms that way didn't remove.", "ωB97M-V": 3.71, "PBE0-D3(BJ)": 3.71, "r²SCAN-D4": 3.68, "B2GP-PLYP-D3(BJ)": 3.95, "CCSD(T)": 3.99}, {"member": "e⁻ + Ti(OEt)2 → Ti(OEt)⁻ + OEt", "note": "OEt keeps 1 imaginary mode, of up to 64i cm⁻¹, which pushing the atoms that way didn't remove.", "ωB97M-V": 4.06, "PBE0-D3(BJ)": 4.13, "r²SCAN-D4": 4.24, "B2GP-PLYP-D3(BJ)": 4.39, "CCSD(T)": 4.38}, {"member": "e⁻ + Ti(OEt)3 → Ti(OEt)2⁻ + OEt", "note": "In the reference determinant of B2GP-PLYP-D3(BJ), Ti(OEt)2⁻ is a mixture of spins (⟨S²⟩ is 1.05, against 0.75 for a pure doublet), which makes B2GP-PLYP-D3(BJ) less sure. OEt keeps 1 imaginary mode, of up to 64i cm⁻¹, which pushing the atoms that way didn't remove.", "ωB97M-V": 3.93, "PBE0-D3(BJ)": 4.04, "r²SCAN-D4": 4.19, "B2GP-PLYP-D3(BJ)": 4.24}, {"member": "e⁻ + Ti(OEt)4 → Ti(OEt)3⁻ + OEt", "note": "OEt keeps 1 imaginary mode, of up to 64i cm⁻¹, which pushing the atoms that way didn't remove.", "ωB97M-V": 3.73, "PBE0-D3(BJ)": 3.88, "r²SCAN-D4": 4.05, "B2GP-PLYP-D3(BJ)": 4.18}], "agreement": {"margin": 0.05, "all methods": {"on_each_member's_sign": {"agree": 4, "disagree": 0}, "on_each_pair's_order": {"agree": 4, "disagree": 0, "too_close_to_tell": 2}}, "PBE0-D3(BJ) against ωB97M-V": {"on_each_member's_sign": {"agree": 4, "disagree": 0}, "on_each_pair's_order": {"agree": 5, "disagree": 0, "too_close_to_tell": 1}, "mean_difference": 0.0825, "mean_absolute_difference_as_percent_of_the_mean_size": 2.1, "mean_absolute_difference_in_changes_between_members_as_percent_of_their_mean_size": 39.2}, "r²SCAN-D4 against ωB97M-V": {"on_each_member's_sign": {"agree": 4, "disagree": 0}, "on_each_pair's_order": {"agree": 4, "disagree": 0, "too_close_to_tell": 2}, "mean_difference": 0.183, "mean_absolute_difference_as_percent_of_the_mean_size": 5.1, "mean_absolute_difference_in_changes_between_members_as_percent_of_their_mean_size": 90.4}, "B2GP-PLYP-D3(BJ) against ωB97M-V": {"on_each_member's_sign": {"agree": 4, "disagree": 0}, "on_each_pair's_order": {"agree": 5, "disagree": 0, "too_close_to_tell": 1}, "mean_difference": 0.333, "mean_absolute_difference_as_percent_of_the_mean_size": 8.6, "mean_absolute_difference_in_changes_between_members_as_percent_of_their_mean_size": 52.0}, "CCSD(T) against ωB97M-V": {"on_each_member's_sign": {"agree": 2, "disagree": 0}, "on_each_pair's_order": {"agree": 1, "disagree": 0}, "mean_difference": 0.3, "mean_absolute_difference_as_percent_of_the_mean_size": 7.7, "mean_absolute_difference_in_changes_between_members_as_percent_of_their_mean_size": 11.4}}}]}